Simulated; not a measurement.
{"formula": "SrNi3Zn6", "space_group": "R3m", "property": "Bader charges", "method": {"name": "r²SCAN, with Bader's analysis of the density", "program": "our DFT code", "known_error": "In our tests on over 100 crystals, our DFT code's and VASP's mean charges of an element differed by 0.01 e in the median, and by about 0.3 e at most, in perchlorates, where our DFT code's match a calculation with all the electrons."}, "notes": ["Sites are numbered by element in the order of the structure's list, and are given only where an element's atoms differ by 0.05 e or more.", "A Bader charge is not an oxidation state: in a salt it's usually smaller, and in an alloy it also counts how the atoms share the space.", "Our own script averages the atoms' charges, and gives any maximum of the density on a bond between two like atoms of a non-metal or metalloid to those atoms.", "Electrons between the atoms, as in an electride, count as an atom's unless the density has a maximum there."], "values": {"mean_charges_e": {"Sr": 1.29, "Ni": -0.45, "Zn": 0.01}, "charges_of_unlike_sites_e": {"Ni1": -0.49, "Ni2": -0.43, "Ni3": -0.42}, "mean_basin_volumes_Å3": {"Sr": 16.8, "Ni": 15.0, "Zn": 15.2}}, "structure": {"cell": {"a": 5.264, "c": 19.108}, "sites": [["Sr", "3a", 0, 0, 0], ["Ni", "3a", 0, 0, 0.1438], ["Ni", "3a", 0, 0, 0.3389], ["Ni", "3a", 0, 0, 0.6715], ["Zn", "9b", 0.1675, 0.8325, 0.4443], ["Zn", "9b", 0.1687, 0.8313, 0.2374]], "relaxed_in": "r²SCAN", "starting_structure": "a calculated one from the Alexandria database"}, "ground_state": {"method": "r²SCAN", "program": "our DFT code", "energy_above_hull_meV_per_atom": 112, "magnetic_order": "none"}, "run_times": {"this_property": ["Our DFT code, r²SCAN single point with Bader charges (10 atoms, 675 k-points): 87 s on 4 vCPUs (Intel Xeon)."]}}